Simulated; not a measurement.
{"material": "monolayer ZrSe₃ on Pt(100)", "family": "contacts to monolayer semiconductors", "design": {"channel": "ZrSe3", "contact": "Pt", "face": "(100)"}, "system": "monolayer ZrSe₃ on Pt(100)", "channel": "ZrSe₃", "contact": "Pt", "contact_structure": "fcc", "contact_face": "(100)", "method": "One unstrained sheet on a slab of the contact, relaxed in r²SCAN+rVV10 by our DFT code, with 0.1 eV of Gaussian smearing, from a structure that the learned potential PET-MAD had chosen and relaxed. The free sheet's HSE06 band edges, with spin–orbit shifts from r²SCAN in VASP, are placed by the electrostatic potential at the sheet's innermost atoms. The values are the cells' weighted mean.", "check_against_measurements": {"summary": "Against published spectra of 18 monolayers on clean conductors (such as those of Bruix et al.), hole barriers were 0.20 eV off (root mean square, and 0.64 at worst), and the change from one channel to another 0.13 eV off, while three monolayer transistors' electron barriers (Xing et al. and Liu et al.) were 0.16 to 0.63 eV under the calculated ones. The change from one contact to another is much less sure: in those spectra it was 0.23 eV off, no better than predicting no change (0.20), and in devices, mostly of thicker flakes that were calculated as one sheet, it was 0.34 eV off against 0.42, a gain that rests on one laboratory's series, with only 5 of 14 large calculated changes measured at half their size or more. One more measured contact gave no result, as its relaxation didn't settle. A later comparison, with one spectrum each of MoSSe, WSSe, PtTe₂, phosphorene, arsenene and PbI₂ (such as that of Sakano et al.), was worse: their hole barriers were 0.38 eV off (0.73 for phosphorene), and a change of channel 0.41 eV, against 0.73 for predicting none. Beyond those, only the dichalcogenides of Mo and W, PtSe₂, InSe and GaSe were compared. The other properties, the metallic compounds and most of the other contacts weren't.", "properties": {"electron barrier": {"bar": "missed, with an error of 0.23 eV in a change of contact in spectra, against 0.20 for predicting no change, though it met the bar in devices and, over all the spectra, for a change of channel", "least_change_taken_as_resolved": "0.45 eV"}, "hole barrier": {"bar": "missed, with an error of 0.23 eV in a change of contact in spectra, against 0.20 for predicting no change, though it met the bar in devices and, over all the spectra, for a change of channel", "least_change_taken_as_resolved": "0.45 eV"}}, "failed": {"a barrier's change between two contacts, against spectra": "an error in a change of 0.23 eV, against a bar of 0.40 and 0.20 for predicting no change, though it beat that against devices"}}, "limits": "This is an ideal, clean and static contact to an undoped sheet, unlike a metal that is evaporated straight onto one. The free sheet's edges are moved rigidly, which leaves out the contact's screening of the gap and the mixing of their states. Barriers read from transistors can be far lower. Only pure Fe, Co and Ni have spin, and no charge density wave is looked for. The sheet can shift one thin slab's work function by up to about 0.3 eV.", "caution": "Some of these results are doubtful; see the notes after them.", "definitions": "The electron barrier is the sheet's conduction edge less the Fermi level, and the hole barrier the Fermi level less its valence edge. The spacing is between the two facing planes of atoms. The work of separation parts the two without letting either relax.", "free_sheet": {"structure": "ZrSe₃ type", "lattice_A": [3.761, 5.448], "ionisation_energy_eV": 5.752, "electron_affinity_eV": 4.528}, "values": {"electron_barrier_eV": 0.247, "hole_barrier_eV": 0.977, "work_function_of_slab_underside_eV": 5.811, "vacuum_level_change_on_adding_sheet_eV": -0.902, "rigid_work_of_separation_J_per_m2": 2.093, "spacing_between_outer_planes_A": 2.262}, "cells": [{"contact_thickness": "5 planes", "contact_strains": [0.0164, -0.0184], "area_A2": 61.47, "weight": 0.5, "values": {"electron_barrier_eV": 0.244, "hole_barrier_eV": 0.98, "work_function_of_slab_underside_eV": 5.796, "vacuum_level_change_on_adding_sheet_eV": -0.889, "rigid_work_of_separation_J_per_m2": 2.067, "spacing_between_outer_planes_A": 2.265}, "largest_force_eV_per_A": 0.022, "structure_from_learned_potential": {"cell_A": [[0.0, 5.448, 0.0], [-11.283, 0.0, 0.0], [0.0, 0.0, 30.372]], "symbols": ["Zr", "Zr", "Se", "Se", "Se", "Se", "Se", "Se", "Zr", "Zr", "Se", "Se", "Se", "Se", "Se", "Se", "Zr", "Zr", "Se", "Se", "Se", "Se", "Se", "Se", "Pt", "Pt", "Pt", "Pt", "Pt", "Pt", "Pt", "Pt", "Pt", "Pt", "Pt", "Pt", "Pt", "Pt", "Pt", "Pt", "Pt", "Pt", "Pt", "Pt", "Pt", "Pt", "Pt", "Pt", "Pt", "Pt", "Pt", "Pt", "Pt", "Pt", "Pt", "Pt", "Pt", "Pt", "Pt", "Pt", "Pt", "Pt", "Pt", "Pt"], "positions_A": [[-19.252, 4.083, 21.756], [-17.374, 6.814, 18.626], [-19.366, 5.453, 17.279], [-17.354, 5.259, 23.339], [-19.366, 8.179, 17.283], [-17.356, 8.344, 23.326], [-19.183, 6.81, 20.721], [-17.386, 9.536, 19.679], [-15.512, 4.082, 21.665], [-13.65, 6.815, 18.63], [-15.51, 5.42, 16.941], [-13.671, 5.259, 23.344], [-15.513, 8.194, 16.944], [-13.672, 8.345, 23.331], [-15.513, 6.81, 20.608], [-13.638, 9.538, 19.681], [-11.774, 4.083, 21.76], [-9.874, 6.817, 18.875], [-11.664, 5.452, 17.278], [-9.871, 5.258, 23.372], [-11.664, 8.179, 17.279], [-9.87, 8.348, 23.363], [-11.843, 6.811, 20.725], [-9.873, 9.539, 19.845], [-8.494, 2.708, 14.916], [-5.704, 2.722, 14.877], [-2.757, 2.724, 14.876], [0.041, 2.714, 14.913], [-8.493, -0.006, 14.912], [-5.702, 0.006, 14.878], [-2.756, 0.008, 14.877], [0.04, -0.0, 14.912], [-9.873, 4.086, 12.908], [-7.052, 4.086, 12.908], [-4.231, 4.086, 12.908], [-1.41, 4.086, 12.908], [-9.873, 1.362, 12.908], [-7.052, 1.362, 12.908], [-4.231, 1.362, 12.908], [-1.41, 1.362, 12.908], [0.0, 0.0, 10.915], [-8.462, 0.0, 10.915], [-5.642, 0.0, 10.915], [-2.821, 0.0, 10.915], [0.0, 2.724, 10.915], [-8.462, 2.724, 10.915], [-5.642, 2.724, 10.915], [-2.821, 2.724, 10.915], [-1.41, 1.362, 8.928], [-9.873, 1.362, 8.928], [-7.052, 1.362, 8.928], [-4.231, 1.362, 8.928], [-1.41, 4.086, 8.928], [-9.873, 4.086, 8.928], [-7.052, 4.086, 8.928], [-4.231, 4.086, 8.928], [-2.821, 2.724, 7.0], [0.0, 2.724, 7.0], [-8.462, 2.724, 7.0], [-5.642, 2.724, 7.0], [-2.821, 0.0, 7.0], [0.0, 0.0, 7.0], [-8.462, 0.0, 7.0], [-5.642, 0.0, 7.0]]}, "structure_after_dft": {"cell_A": [[0.0, 5.448, 0.0], [-11.283, 0.0, 0.0], [0.0, 0.0, 30.372]], "symbols": ["Zr", "Zr", "Se", "Se", "Se", "Se", "Se", "Se", "Zr", "Zr", "Se", "Se", "Se", "Se", "Se", "Se", "Zr", "Zr", "Se", "Se", "Se", "Se", "Se", "Se", "Pt", "Pt", "Pt", "Pt", "Pt", "Pt", "Pt", "Pt", "Pt", "Pt", "Pt", "Pt", "Pt", "Pt", "Pt", "Pt", "Pt", "Pt", "Pt", "Pt", "Pt", "Pt", "Pt", "Pt", "Pt", "Pt", "Pt", "Pt", "Pt", "Pt", "Pt", "Pt", "Pt", "Pt", "Pt", "Pt", "Pt", "Pt", "Pt", "Pt"], "positions_A": [[-19.25, 4.084, 21.661], [-17.363, 6.811, 18.542], [-19.351, 5.431, 17.262], [-17.369, 5.264, 23.261], [-19.352, 8.191, 17.262], [-17.37, 8.35, 23.26], [-19.184, 6.809, 20.659], [-17.373, 9.534, 19.625], [-15.515, 4.084, 21.609], [-13.665, 6.81, 18.543], [-15.514, 5.407, 16.956], [-13.66, 5.264, 23.262], [-15.514, 8.212, 16.957], [-13.66, 8.35, 23.26], [-15.515, 6.809, 20.571], [-13.656, 9.533, 19.625], [-11.78, 4.084, 21.662], [-9.873, 6.811, 18.804], [-11.677, 5.43, 17.262], [-9.873, 5.26, 23.277], [-11.678, 8.191, 17.262], [-9.873, 8.354, 23.274], [-11.845, 6.809, 20.66], [-9.873, 9.534, 19.765], [-8.496, 2.723, 14.902], [-5.709, 2.72, 14.888], [-2.753, 2.72, 14.888], [0.035, 2.726, 14.901], [-8.496, 0.009, 14.902], [-5.709, 0.007, 14.888], [-2.753, 0.007, 14.888], [0.035, 0.011, 14.901], [-9.873, 4.086, 12.901], [-7.052, 4.086, 12.901], [-4.231, 4.086, 12.901], [-1.41, 4.086, 12.901], [-9.873, 1.362, 12.901], [-7.052, 1.362, 12.901], [-4.231, 1.362, 12.901], [-1.41, 1.362, 12.901], [0.0, 0.0, 10.942], [-8.462, 0.0, 10.942], [-5.642, 0.0, 10.942], [-2.821, 0.0, 10.942], [0.0, 2.724, 10.942], [-8.462, 2.724, 10.942], [-5.642, 2.724, 10.942], [-2.821, 2.724, 10.942], [-1.41, 1.362, 8.992], [-9.873, 1.362, 8.992], [-7.052, 1.362, 8.992], [-4.231, 1.362, 8.992], [-1.41, 4.086, 8.992], [-9.873, 4.086, 8.992], [-7.052, 4.086, 8.992], [-4.231, 4.086, 8.992], [-2.821, 2.724, 7.076], [0.0, 2.724, 7.076], [-8.462, 2.724, 7.076], [-5.642, 2.724, 7.076], [-2.821, 0.0, 7.076], [0.0, 0.0, 7.076], [-8.462, 0.0, 7.076], [-5.642, 0.0, 7.076]]}}, {"contact_thickness": "6 planes", "contact_strains": [0.0164, -0.0184], "area_A2": 61.47, "weight": 0.5, "values": {"electron_barrier_eV": 0.251, "hole_barrier_eV": 0.973, "work_function_of_slab_underside_eV": 5.825, "vacuum_level_change_on_adding_sheet_eV": -0.915, "rigid_work_of_separation_J_per_m2": 2.119, "spacing_between_outer_planes_A": 2.26}, "largest_force_eV_per_A": 0.027, "structure_from_learned_potential": {"cell_A": [[0.0, 5.448, 0.0], [-11.283, 0.0, 0.0], [0.0, 0.0, 32.37]], "symbols": ["Zr", "Zr", "Se", "Se", "Se", "Se", "Se", "Se", "Zr", "Zr", "Se", "Se", "Se", "Se", "Se", "Se", "Zr", "Zr", "Se", "Se", "Se", "Se", "Se", "Se", "Pt", "Pt", "Pt", "Pt", "Pt", "Pt", "Pt", "Pt", "Pt", "Pt", "Pt", "Pt", "Pt", "Pt", "Pt", "Pt", "Pt", "Pt", "Pt", "Pt", "Pt", "Pt", "Pt", "Pt", "Pt", "Pt", "Pt", "Pt", "Pt", "Pt", "Pt", "Pt", "Pt", "Pt", "Pt", "Pt", "Pt", "Pt", "Pt", "Pt", "Pt", "Pt", "Pt", "Pt", "Pt", "Pt", "Pt", "Pt"], "positions_A": [[-9.872, 4.087, 23.658], [-8.009, 6.814, 20.626], [-9.869, 5.418, 18.933], [-8.031, 5.263, 25.338], [-9.87, 8.192, 18.937], [-8.031, 8.348, 25.321], [-9.873, 6.814, 22.601], [-7.997, 9.54, 21.676], [-6.133, 4.087, 23.755], [-4.235, 6.816, 20.868], [-6.024, 5.45, 19.272], [-4.228, 5.261, 25.37], [-6.025, 8.178, 19.275], [-4.229, 8.351, 25.356], [-6.201, 6.813, 22.72], [-4.234, 9.54, 21.838], [-2.328, 4.087, 23.748], [-0.451, 6.814, 20.62], [-2.442, 5.451, 19.275], [-0.431, 5.263, 25.331], [-2.444, 8.179, 19.278], [-0.432, 8.348, 25.316], [-2.26, 6.813, 22.714], [-0.461, 9.539, 21.671], [-8.399, 2.723, 16.871], [-5.601, 2.715, 16.907], [-2.85, 2.71, 16.91], [-0.061, 2.718, 16.87], [-8.398, 0.005, 16.871], [-5.601, 0.001, 16.905], [-2.851, -0.004, 16.907], [-0.06, 0.002, 16.87], [-9.873, 4.086, 14.904], [-7.052, 4.086, 14.904], [-4.231, 4.086, 14.904], [-1.41, 4.086, 14.904], [-9.873, 1.362, 14.904], [-7.052, 1.362, 14.904], [-4.231, 1.362, 14.904], [-1.41, 1.362, 14.904], [0.0, 0.0, 12.906], [-8.462, 0.0, 12.906], [-5.642, 0.0, 12.906], [-2.821, 0.0, 12.906], [0.0, 2.724, 12.906], [-8.462, 2.724, 12.906], [-5.642, 2.724, 12.906], [-2.821, 2.724, 12.906], [-1.41, 1.362, 10.914], [-9.873, 1.362, 10.914], [-7.052, 1.362, 10.914], [-4.231, 1.362, 10.914], [-1.41, 4.086, 10.914], [-9.873, 4.086, 10.914], [-7.052, 4.086, 10.914], [-4.231, 4.086, 10.914], [-2.821, 2.724, 8.928], [0.0, 2.724, 8.928], [-8.462, 2.724, 8.928], [-5.642, 2.724, 8.928], [-2.821, 0.0, 8.928], [0.0, 0.0, 8.928], [-8.462, 0.0, 8.928], [-5.642, 0.0, 8.928], [-4.231, 4.086, 7.0], [-1.41, 4.086, 7.0], [-9.873, 4.086, 7.0], [-7.052, 4.086, 7.0], [-4.231, 1.362, 7.0], [-1.41, 1.362, 7.0], [-9.873, 1.362, 7.0], [-7.052, 1.362, 7.0]]}, "structure_after_dft": {"cell_A": [[0.0, 5.448, 0.0], [-11.283, 0.0, 0.0], [0.0, 0.0, 32.37]], "symbols": ["Zr", "Zr", "Se", "Se", "Se", "Se", "Se", "Se", "Zr", "Zr", "Se", "Se", "Se", "Se", "Se", "Se", "Zr", "Zr", "Se", "Se", "Se", "Se", "Se", "Se", "Pt", "Pt", "Pt", "Pt", "Pt", "Pt", "Pt", "Pt", "Pt", "Pt", "Pt", "Pt", "Pt", "Pt", "Pt", "Pt", "Pt", "Pt", "Pt", "Pt", "Pt", "Pt", "Pt", "Pt", "Pt", "Pt", "Pt", "Pt", "Pt", "Pt", "Pt", "Pt", "Pt", "Pt", "Pt", "Pt", "Pt", "Pt", "Pt", "Pt", "Pt", "Pt", "Pt", "Pt", "Pt", "Pt", "Pt", "Pt"], "positions_A": [[-9.873, 4.084, 23.587], [-8.026, 6.81, 20.518], [-9.872, 5.405, 18.936], [-8.02, 5.264, 25.242], [-9.873, 8.214, 18.938], [-8.02, 8.351, 25.24], [-9.873, 6.809, 22.55], [-8.014, 9.533, 21.604], [-6.139, 4.084, 23.642], [-4.232, 6.81, 20.788], [-6.034, 5.428, 19.245], [-4.232, 5.261, 25.256], [-6.034, 8.19, 19.245], [-4.232, 8.355, 25.254], [-6.206, 6.809, 22.639], [-4.232, 9.533, 21.747], [-2.325, 4.084, 23.642], [-0.436, 6.81, 20.518], [-2.428, 5.428, 19.246], [-0.444, 5.264, 25.241], [-2.428, 8.19, 19.246], [-0.444, 8.351, 25.24], [-2.257, 6.809, 22.638], [-0.448, 9.534, 21.604], [-8.398, 2.72, 16.877], [-5.608, 2.732, 16.888], [-2.853, 2.732, 16.888], [-0.064, 2.72, 16.877], [-8.397, 0.008, 16.877], [-5.607, 0.017, 16.888], [-2.854, 0.017, 16.889], [-0.065, 0.008, 16.878], [-9.873, 4.086, 14.884], [-7.052, 4.086, 14.884], [-4.231, 4.086, 14.884], [-1.41, 4.086, 14.884], [-9.873, 1.362, 14.884], [-7.052, 1.362, 14.884], [-4.231, 1.362, 14.884], [-1.41, 1.362, 14.884], [0.0, 0.0, 12.916], [-8.462, 0.0, 12.916], [-5.642, 0.0, 12.916], [-2.821, 0.0, 12.916], [0.0, 2.724, 12.916], [-8.462, 2.724, 12.916], [-5.642, 2.724, 12.916], [-2.821, 2.724, 12.916], [-1.41, 1.362, 10.96], [-9.873, 1.362, 10.96], [-7.052, 1.362, 10.96], [-4.231, 1.362, 10.96], [-1.41, 4.086, 10.96], [-9.873, 4.086, 10.96], [-7.052, 4.086, 10.96], [-4.231, 4.086, 10.96], [-2.821, 2.724, 9.01], [0.0, 2.724, 9.01], [-8.462, 2.724, 9.01], [-5.642, 2.724, 9.01], [-2.821, 0.0, 9.01], [0.0, 0.0, 9.01], [-8.462, 0.0, 9.01], [-5.642, 0.0, 9.01], [-4.231, 4.086, 7.089], [-1.41, 4.086, 7.089], [-9.873, 4.086, 7.089], [-7.052, 4.086, 7.089], [-4.231, 1.362, 7.089], [-1.41, 1.362, 7.089], [-9.873, 1.362, 7.089], [-7.052, 1.362, 7.089]]}}], "notes_on_the_results": {"notes": ["in the slab's own method the sheet's conduction edge lies at −0.02 eV from the Fermi level, so with 0.1 eV of smearing electrons enter that band and hold the Fermi level there; the electron barrier uses HSE06's edge with its spin–orbit shift, which lies at +0.26 eV from that one", "a bond in the sheet has changed by over 10%, so the barriers only say where the free sheet's edges would lie"]}, "run_times": ["starting structure from the learned potential PET-MAD, 2 runs (64 to 72 atoms): 70 to 74 s each on 16 vCPUs (AMD EPYC, Intel Xeon).", "r²SCAN+rVV10 relaxation in our DFT code, 2 runs (64 to 72 atoms): 453 to 854 s each on 16 vCPUs (AMD EPYC, Intel Xeon).", "r²SCAN+rVV10 single point in our DFT code (64 atoms): 190 s on 16 vCPUs (AMD EPYC).", "r²SCAN+rVV10 single points on the whole and its two parts in our DFT code, 2 runs (64 to 72 atoms): 132 to 374 s each on 16 vCPUs (AMD EPYC).", "r²SCAN+rVV10 single point in our DFT code (72 atoms): 317 s on 60 vCPUs (AMD EPYC)."]}